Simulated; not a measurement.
{"formula": "C8H8ClNO6", "space_group": "P-1", "property": "electric field gradients and quadrupole couplings", "method": {"name": "r²SCAN+rVV10", "program": "dft", "known_error": "In our tests on 74 crystals, 83 quadrupole couplings of various elements lay typically 10% from the measured ones, and within 25% four times in five, though small ones can be far off."}, "notes": ["The gradients are for atoms at rest. Vzz is the tensor's principal value of largest size. A coupling is the size of eQVzz/h, for the isotope's tabulated quadrupole moment Q (Stone, IAEA, INDC(NDS)-0833, 2021). A site's number counts its element's sites in the structure's order.", "Our tests had no ²H, and no ¹⁴N in a molecule. Where water or a CH₃, NH₃ or NH₄ group turns, a measured coupling is an average, and can be far smaller.", "The remaining notes are on the crystal's structure and ground state.", "In a crystal of molecules, the gap in r²SCAN+rVV10 was typically 35 to 45% narrower than by G₀W₀ in our tests."], "caution": "Some of these results are doubtful; see the notes after them.", "values": {"sites": {"C1": {"Vzz_1e21_V_per_m2": -3.5, "asymmetry": 0.7}, "C2": {"Vzz_1e21_V_per_m2": 3.46, "asymmetry": 0.97}, "C3": {"Vzz_1e21_V_per_m2": 3.07, "asymmetry": 0.19}, "C4": {"Vzz_1e21_V_per_m2": -3.79, "asymmetry": 0.81}, "C5": {"Vzz_1e21_V_per_m2": 2.96, "asymmetry": 0.59}, "C6": {"Vzz_1e21_V_per_m2": 3.71, "asymmetry": 0.45}, "C7": {"Vzz_1e21_V_per_m2": 3.92, "asymmetry": 0.15}, "C8": {"Vzz_1e21_V_per_m2": 3.19, "asymmetry": 0.23}, "H1": {"Vzz_1e21_V_per_m2": 3.16, "asymmetry": 0.11, "isotope": "2H", "quadrupole_coupling_size_MHz": 0.218, "highest_NQR_line_MHz": 0.17}, "H2": {"Vzz_1e21_V_per_m2": 3.02, "asymmetry": 0.14, "isotope": "2H", "quadrupole_coupling_size_MHz": 0.209, "highest_NQR_line_MHz": 0.164}, "H3": {"Vzz_1e21_V_per_m2": 2.69, "asymmetry": 0.07, "isotope": "2H", "quadrupole_coupling_size_MHz": 0.186, "highest_NQR_line_MHz": 0.143}, "H4": {"Vzz_1e21_V_per_m2": 2.87, "asymmetry": 0.07, "isotope": "2H", "quadrupole_coupling_size_MHz": 0.198, "highest_NQR_line_MHz": 0.152}, "H5": {"Vzz_1e21_V_per_m2": 2.74, "asymmetry": 0.09, "isotope": "2H", "quadrupole_coupling_size_MHz": 0.189, "highest_NQR_line_MHz": 0.146}, "H6": {"Vzz_1e21_V_per_m2": 2.68, "asymmetry": 0.05, "isotope": "2H", "quadrupole_coupling_size_MHz": 0.185, "highest_NQR_line_MHz": 0.141}, "H7": {"Vzz_1e21_V_per_m2": 2.67, "asymmetry": 0.06, "isotope": "2H", "quadrupole_coupling_size_MHz": 0.185, "highest_NQR_line_MHz": 0.141}, "H8": {"Vzz_1e21_V_per_m2": 2.81, "asymmetry": 0.08, "isotope": "2H", "quadrupole_coupling_size_MHz": 0.194, "highest_NQR_line_MHz": 0.149}, "O1": {"Vzz_1e21_V_per_m2": -14.3, "asymmetry": 0.12, "isotope": "17O", "quadrupole_coupling_size_MHz": 8.84, "highest_NQR_line_MHz": 2.65}, "O2": {"Vzz_1e21_V_per_m2": 12.8, "asymmetry": 0.35, "isotope": "17O", "quadrupole_coupling_size_MHz": 7.92, "highest_NQR_line_MHz": 2.32}, "O3": {"Vzz_1e21_V_per_m2": 19.6, "asymmetry": 0.07, "isotope": "17O", "quadrupole_coupling_size_MHz": 12.1, "highest_NQR_line_MHz": 3.63}, "O4": {"Vzz_1e21_V_per_m2": 19.3, "asymmetry": 0.03, "isotope": "17O", "quadrupole_coupling_size_MHz": 12.0, "highest_NQR_line_MHz": 3.59}, "O5": {"Vzz_1e21_V_per_m2": 19.7, "asymmetry": 0.04, "isotope": "17O", "quadrupole_coupling_size_MHz": 12.2, "highest_NQR_line_MHz": 3.67}, "O6": {"Vzz_1e21_V_per_m2": 19.4, "asymmetry": 0.04, "isotope": "17O", "quadrupole_coupling_size_MHz": 12.0, "highest_NQR_line_MHz": 3.61}, "N": {"Vzz_1e21_V_per_m2": 1.79, "asymmetry": 0.73, "isotope": "14N", "quadrupole_coupling_size_MHz": 0.884, "highest_NQR_line_MHz": 0.825}, "Cl": {"Vzz_1e21_V_per_m2": 0.49, "asymmetry": 0.95, "Vzz_axis": "towards a neighbouring O", "isotope": "35Cl", "quadrupole_coupling_size_MHz": 0.958, "highest_NQR_line_MHz": 0.547}}}, "structure": {"cell": {"a": 4.88, "b": 8.288, "c": 12.155, "alpha": 105.24, "beta": 97.79, "gamma": 96.7}, "sites": [["C", "2i", 0.0061, 0.0096, 0.3284], ["C", "2i", 0.1125, 0.6698, 0.9374], ["C", "2i", 0.1827, 0.0796, 0.7693], ["C", "2i", 0.2088, 0.7473, 0.6596], ["C", "2i", 0.3556, 0.746, 0.0303], ["C", "2i", 0.3845, 0.9099, 0.0893], ["C", "2i", 0.3955, 0.0013, 0.8131], ["C", "2i", 0.4029, 0.8313, 0.7569], ["H", "2i", 0.0449, 0.538, 0.1766], ["H", "2i", 0.1189, 0.2347, 0.456], ["H", "2i", 0.171, 0.9565, 0.3688], ["H", "2i", 0.1678, 0.2105, 0.8087], ["H", "2i", 0.2047, 0.6174, 0.6113], ["H", "2i", 0.2289, 0.9842, 0.0654], ["H", "2i", 0.437, 0.2339, 0.2116], ["H", "2i", 0.5023, 0.6638, 0.0482], ["O", "2i", 0.0791, 0.2572, 0.0877], ["O", "2i", 0.1246, 0.509, 0.8832], ["O", "2i", 0.2482, 0.356, 0.6196], ["O", "2i", 0.3075, 0.5032, 0.39], ["O", "2i", 0.3427, 0.6725, 0.2617], ["O", "2i", 0.4255, 0.8032, 0.4638], ["N", "2i", 0.0129, 0.8284, 0.62], ["Cl", "2i", 0.4546, 0.6544, 0.3745]], "relaxed_in": "r²SCAN+rVV10", "starting_structure": "a measured one from the Crystallography Open Database"}, "ground_state": {"method": "r²SCAN+rVV10", "program": "dft", "energy_above_hull_meV_per_atom": 529, "magnetic_order": "none"}, "notes_on_the_results": {"notes": ["By Löwdin's projections, Cl's p orbital along the axis of Vzz holds 1.01 electrons, and the two across it 1.00 each on average. These counts move charge from anions to cations, so they compare only between sites with like neighbours, and to about 0.03 electron. In our tests an imbalance of under 0.2 electron followed the gradient poorly.", "Where the asymmetry is near 1, Vzz's sign and axis say little.", "The remaining notes are on the crystal's structure and ground state.", "Its volume ends 7% smaller than in the measured structure from which it began. The calculation leaves out thermal and zero-point expansion."]}, "run_times": {"this_property": ["r²SCAN+rVV10 single point with electric field gradients (48 atoms, 96 k-points): 23 s on 16 vCPUs (AMD EPYC).", "r²SCAN+rVV10 single point (48 atoms, 96 k-points): 35 s on 16 vCPUs (AMD EPYC).", "Together these used 15 vCPU-minutes."]}}